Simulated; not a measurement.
{"formula": "CeRu2B2", "space_group": "Fddd", "property": "surface energy and work function", "of": {"face": "(1 1 1)", "termination": "Ce, with B at 0.32 Å beneath it as cut"}, "method": {"name": "r²SCAN on a slab", "program": "dft", "known_error": "In our r²SCAN tests on four faces of Fe and Ni, work functions were 0.25 to 1.0 eV too low, and Fe's mean surface energy matched measurement; other magnets' are untested."}, "notes": ["The slab was started in the crystal's magnetic order, and no other was tried at the face.", "Its f electrons can settle in other orbitals than the crystal's, which isn't checked directly. In our tests that moved a metal's surface energy by about 0.1 J/m², and made an oxide's far too high.", "The surface stress is rough: in our test on one face of a metal, it went from 0.8 to 1.9 N/m with the mesh and the thickness.", "The moments are sizes, for each element's outermost atoms, however deep those lie. Each is within a sphere whose radius is about 0.4 of its atom's shortest bond, so a change in that bond at the face changes the value by that alone.", "The cut breaks 19.1 Ce–Ru (3.00 to 3.54 Å), 12.7 Ce–B (2.87 to 3.05 Å), 9.5 Ce–Ce (3.73 to 3.74 Å), 6.4 Ru–B (2.07 Å) and 3.2 Ru–Ru (2.79 Å) bonds per nm², for the two new faces together.", "The slab is bare and stoichiometric. A learned potential (PET-OMat) chose its cut and starting positions, from which r²SCAN relaxed it. A reconstruction may have been missed, and no other thickness was tried.", "The remaining notes are on the crystal's structure and ground state.", "r²SCAN leaves the 4f electron of trivalent Ce at the Fermi level, which can make an insulator a metal. A partly filled 4f shell has several states in r²SCAN, and a calculation can end in one that is up to 0.1 eV per atom above the lowest.", "r²SCAN can give a metal moments that are too large, or that the real one lacks, and can choose the wrong order."], "caution": "Some of these results are doubtful; see the notes after them.", "structure": {"origin_choice": 2, "cell": {"a": 6.52, "b": 8.995, "c": 10.015}, "sites": [["Ce", "8a", 0.125, 0.125, 0.125], ["Ru", "16g", 0.125, 0.125, 0.4876], ["B", "16f", 0.125, 0.4432, 0.125]], "relaxed_in": "r²SCAN", "starting_structure": "a measured one from the Crystallography Open Database", "slab": {"atoms": 60, "thickness_A": 14.0, "surface_cell": {"a": 5.98, "b": 10.8, "gamma": 102.9}}}, "values": {"surface_energy_J_per_m2": 1.75, "work_function_eV": 3.02, "tensile_surface_stress_averaged_over_directions_N_per_m": 1.7, "outer_atoms_move_out_from_slab_middle_A": {"Ce": -0.07}, "moment_within_spheres_of_topmost_atoms_μB": {"Ce": 0.97}, "their_moment_within_spheres_in_the_crystal_μB": {"Ce": 0.65}}, "ground_state": {"method": "r²SCAN", "program": "dft", "energy_above_hull_meV_per_atom": 0, "magnetic_order": "antiferromagnetic"}, "notes_on_the_results": {"notes": ["Those differ slightly, which adds to the error of any difference between the runs, and can by itself fail a check.", "The final run, on a finer mesh than the relaxation's, leaves forces of up to 0.08 eV/Å, so the moves are rough.", "The remaining notes are on the crystal's structure and ground state.", "The crystal's relaxation began in space group F222 with 10 atoms in the primitive cell, and ended within 0.03 Å of the higher symmetry of space group Fddd."]}, "run_times": {"this_property": ["The learned potential PET-OMat, first guess at the structure, which DFT may not use (20 atoms): 18 s on 4 vCPUs (Intel Xeon).", "The learned potential PET-OMat, screening and relaxations of candidate slabs, 4 runs: from 53 s (at most 96 atoms, 1 face) to 4.2 min (at most 96 atoms, 10 faces) on 16 vCPUs, summing to 8.1 min.", "r²SCAN relaxation in a fixed cell, 2 runs (60 atoms, spin-polarised, cell with vacuum): 18 min (30 k-points, 8 steps) and 21 min (28 k-points, 6 steps) on 16 vCPUs (Intel Xeon).", "r²SCAN single point (60 atoms, 60 k-points, spin-polarised, cell with vacuum): 31 s on one H100 GPU.", "r²SCAN single point, 4 runs (spin-polarised): from 3.6 min (20 atoms, 800 k-points) to 21 min (60 atoms, 63 k-points, cell with vacuum) on 16 vCPUs (Intel Xeon), summing to 38 min.", "r²SCAN relaxation in a fixed cell (40 atoms, 49 k-points, spin-polarised, cell with vacuum, 5 steps): 72 min on 16 vCPUs (Intel Xeon).", "r²SCAN single point (40 atoms, 100 k-points, spin-polarised, cell with vacuum): 66 min on 16 vCPUs (Intel Xeon).", "Together these used 60 vCPU-hours and 31 s of an H100.", "These runs were for 3 cuts of its faces together."]}}